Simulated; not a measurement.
{"formula": "CrTeSe", "space_group": "C2/m", "property": "magnetic ground state among collinear orders", "method": {"name": "r²SCAN+rVV10", "program": "dft", "known_error": "On metals of V to Ni other than oxides and halides in our tests, it told rightly whether a magnet has a net moment or is an antiferromagnet in 82 of 96, made strong magnets' net moments 14% too large on average, and gave moments to 13 of 22 that have no magnetic order. Its competing phases and elements may have used any of our builds. Put on one zero, their energies agreed within 0.13 meV per atom in nine of ten, but about one magnetic run in fifty ended in another state."}, "notes": ["The moments are spins alone, and a site's is that within a sphere whose radius is about 0.4 of its atom's shortest bond.", "A label such as Cr1 counts that element's sites, in the structure's order.", "The values with spin–orbit coupling rest on a further run, with no atom moved and the spins started along c. All the others leave it out.", "The polarisation is averaged over about 0.1 eV.", "Moments that are too large can reverse the polarisation's sign, as they do in iron.", "In our tests, without rVV10, r²SCAN made most magnetic metals' net moments too large, a few by over half. A weak moment can be several times too large, and even a large one may not be real.", "Without a U, r²SCAN+rVV10 can turn an insulating sulfide or selenide with moments into a metal, as r²SCAN did GaV₄S₈ in our tests, though most such metals had no gap in HSE06 either.", "r²SCAN's large moments on Cr made several metals' volumes over 5% too large in our tests."], "caution": "Some of these results are doubtful; see the notes after them.", "values": {"magnetic_order": "ferromagnetic", "kind_of_order_is_decided_in_this_method": true, "net_moment_μB_per_formula_unit": 2.5, "magnetisation_T": 0.4, "site_moments_μB": {"Cr1": 2.79, "Cr2": 2.76, "Te": -0.2, "Se": -0.17}, "spin_polarisation_at_fermi_level_percent": 44, "with_spin_orbit": {"sizes_of_spin_moments_μB": {"Cr": 2.77, "Te": 0.21, "Se": 0.17}, "net_spin_moment_μB_per_formula_unit": 2.47}, "without_it_on_the_same_k_points": {"sizes_of_spin_moments_μB": {"Cr": 2.76, "Te": 0.22, "Se": 0.18}, "net_spin_moment_μB_per_formula_unit": 2.43}, "list_of_orders": [{"order": "parallel spins", "energy_meV_per_magnetic_atom": 0}, {"order": "spins opposed in none of the Cr1–Cr1 pairs at 3.61 Å, none of the Cr2–Cr2 pairs at 3.61 Å, none of the Cr1–Cr2 pairs at 3.63 Å, none of the Cr1–Cr1 pairs at 6.31 Å and all at 6.59 Å", "energy_meV_per_magnetic_atom": 11.0}, {"order": "spins opposed in none of the Cr1–Cr1 pairs at 3.61 Å, all of the Cr2–Cr2 pairs at 3.61 Å, half of the Cr1–Cr2 pairs at 3.63 Å, all of the Cr1–Cr1 pairs at 6.31 Å and none at 6.59 Å", "energy_meV_per_magnetic_atom": 37}, {"order": "spins opposed in all of the Cr1–Cr1 pairs at 3.61 Å, all of the Cr2–Cr2 pairs at 3.61 Å, half of the Cr1–Cr2 pairs at 3.63 Å, none of the Cr1–Cr1 pairs at 6.31 Å and half at 6.59 Å", "energy_meV_per_magnetic_atom": 41}]}, "structure": {"cell": {"a": 12.725, "b": 3.6, "c": 6.306, "beta": 95.46}, "sites": [["Cr", "2a", 0, 0, 0], ["Cr", "2d", 0, 0.5, 0.5], ["Te", "4i", 0.1334, 0, 0.3583], ["Se", "4i", 0.3914, 0, 0.1483]], "relaxed_in": "r²SCAN+rVV10", "starting_structure": "a calculated one from the Alexandria database"}, "ground_state": {"method": "r²SCAN+rVV10", "program": "dft", "energy_above_hull_meV_per_atom": 107}, "notes_on_the_results": {"notes": ["By their coarse meshes of k-points, the list's energies can be several meV off.", "Another structure of this formula, one from Alexandria in space group P3m1, lies 32 meV per atom below the crystal.", "This is the lowest state found from 13 collinear starts. The list's distances and energies, per Cr, are from rougher runs with fewer k-points, on the structure relaxed from parallel spins. With the two compared states relaxed and with the full k-points, the best other state of this shape lies 12.6 meV per Cr higher. One opposed order ends in a cell of another shape, which differs from this one by a strain of up to 8%, and lies 9.8 meV per Cr above this state. That isn't a coupling of the spins. An order that turns over less often, as with two layers up and two down, or unevenly, as with one spin in four, lies closer to parallel spins, at +9.8 meV per Cr with the full k-points, but isn't counted as the best other state. The list leaves out further states, from +39 up."]}}